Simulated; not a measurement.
{"formula": "Y2Sc3Pd2", "space_group": "C2/m", "property": "relaxed structure and formation energy", "method": {"name": "r²SCAN", "program": "dft", "known_error": "On alloys and other crystals with few anions or none in our tests, it missed measured formation enthalpies by 0.05 eV per atom and volumes by 1.5% on average. Its competing phases and elements may have used any of our builds. Put on one zero, their energies agreed within 0.13 meV per atom in nine of ten, but about one magnetic run in fifty ended in another state."}, "notes": ["A learned potential took the relaxation's first steps, and DFT finished it. No distortion of lower symmetry was looked for, except any that an order of spins or orbitals brings, so the crystal may be unstable against one.", "The hull is built from a list of measured and predicted phases of these elements, in the same method. Most of those were relaxed by a learned potential and then loosely by DFT, which in a few left the potential's cell as it was.", "In our tests the cohesive energies of 22 transition metals missed by 0.4 eV per atom on average, and a compound carries its elements' errors in proportion.", "The states at the Fermi level are averaged over about 0.1 eV.", "A label such as Sc1 counts that element's sites, in the structure's order.", "The formation energy is relative to hcp Y (ferromagnetic in r²SCAN, unlike the real metal; the moments lower that metal by about 40 meV per Y atom), hcp Sc (ferromagnetic in r²SCAN, unlike the real metal; the moments lower that metal by about 40 meV per Sc atom) and fcc Pd (ferromagnetic in r²SCAN, unlike the real metal; the moments lower that metal by about 10 meV per Pd atom).", "Our list of phases has no other structure of this formula, so none was compared.", "r²SCAN can give a metal moments that are too large, or that the real one lacks, and can choose the wrong order."], "structure": {"cell": {"a": 11.865, "b": 3.611, "c": 8.67, "beta": 116.84}, "sites": [["Y", "4i", 0.35, 0, 0.2006], ["Sc", "2a", 0, 0, 0], ["Sc", "4i", 0.119, 0, 0.4394], ["Pd", "4i", 0.338, 0, 0.7672]], "relaxed_in": "r²SCAN", "before_relaxation": {"source": "a calculated one from the Alexandria database", "space_group": "C2/m", "cell": {"a": 11.836, "b": 3.655, "c": 8.527, "beta": 116.95}, "sites": [["Y", "4i", 0.352, 0, 0.1954], ["Sc", "2a", 0, 0, 0], ["Sc", "4i", 0.1148, 0, 0.4419], ["Pd", "4i", 0.3385, 0, 0.7652]]}}, "values": {"formation_energy_eV_per_atom": -0.53, "energy_above_hull_meV_per_atom": 35, "cohesive_energy_eV_per_atom": 4.6, "band_gap_eV": 0.0, "states_at_fermi_level_per_eV_per_atom": 0.92, "unenhanced_sommerfeld_coefficient_mJ_per_K2_per_mol_of_atoms": 2.16, "density_g_per_cm3": 5.27, "volume_Å3_per_atom": 23.68, "magnetic_order": "ferromagnetic", "kind_of_order_is_decided_in_this_method": true, "net_moment_μB_per_formula_unit": 2.32, "dimensions_of_bonding": 3, "is_polar": false, "nearest_neighbours_Å": {"Sc–Pd": 2.74, "Y–Pd": 2.98}, "neighbours": {"Y": "4 Pd (2 at 2.98, 1 at 3.58 and 1 at 3.70 Å, the nearest two 75° apart), 7 Sc at 3.43 to 3.71 Å and 4 Y (2 at 3.61 and 2 at 3.68 Å)", "Sc1": "4 Pd at 2.74 Å, 4 Sc (2 at 3.41 and 2 at 3.61 Å) and 4 Y at 3.50 Å", "Sc2": "3 Pd (2 at 2.75 and 1 at 2.86 Å), 6 Sc at 3.33 to 3.61 Å and 4 Y (2 at 3.43 and 2 at 3.48 Å)", "Pd": "5 Sc (2 at 2.74, 2 at 2.75 and 1 at 2.86 Å), 4 Y (2 at 2.98, 1 at 3.58 and 1 at 3.70 Å) and 2 Pd at 3.61 Å"}, "lowest_mixture_of_other_formulas": [{"formula": "Sc2Pd", "space_group": "Fd-3m", "share_of_atoms": 0.429, "formation_energy_eV_per_atom": -0.662, "structure_is_from": "the Materials Project"}, {"formula": "YScPd", "space_group": "Pnma", "share_of_atoms": 0.429, "formation_energy_eV_per_atom": -0.655, "structure_is_by_analogy": true}, {"formula": "Y", "share_of_atoms": 0.143}], "energy_above_that_mixture_meV_per_atom": 35}, "run_times": {"relaxation_and_ground_state": ["The learned potential PET-MAD, first guess at the structure, which DFT may not use (7 atoms): 15 s on 4 vCPUs (AMD EPYC).", "r²SCAN single point, 11 runs (7 atoms): from 12 s (216 k-points, light settings) to 71 s (216 k-points, spin-polarised, light settings) on 4 vCPUs (AMD EPYC), summing to 6.0 min.", "r²SCAN single point, 24 runs (spin-polarised): from 19 s (14 atoms, 108 k-points, light settings) to 47 s (14 atoms, 120 k-points, light settings) on 16 vCPUs (AMD EPYC), summing to 12 min.", "r²SCAN relaxation, 3 runs (spin-polarised): from 26 s (7 atoms, 240 k-points, 5 steps) to 42 s (14 atoms, 120 k-points, 6 steps) on 16 vCPUs (AMD EPYC), summing to 1.7 min.", "r²SCAN single point with band energies (7 atoms, 540 k-points, bands at 386 k-points, spin-polarised): 33 s on 16 vCPUs (AMD EPYC).", "Together these used 4.2 vCPU-hours."]}}